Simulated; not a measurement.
{"formula": "Ti3Fe8Al", "space_group": "P3m1", "property": "Bader charges", "method": {"name": "r²SCAN, with Bader's analysis of the density", "program": "our DFT code", "known_error": "In our tests on over 100 crystals, our DFT code's and VASP's mean charges of an element differed by 0.01 e in the median, and by about 0.3 e at most, in perchlorates, where our DFT code's match a calculation with all the electrons."}, "notes": ["A Bader charge is not an oxidation state: in a salt it's usually smaller, and in an alloy it also counts how the atoms share the space.", "Our own script averages the atoms' charges, and gives any maximum of the density on a bond between two like atoms of a non-metal or metalloid to those atoms.", "Electrons between the atoms, as in an electride, count as an atom's unless the density has a maximum there.", "The remaining notes are on the crystal's structure and ground state.", "r²SCAN puts the magnetic metals Cr, Fe and Co too low in energy beside many of their compounds, so one that has been made can seem unstable, most of all where that element is among its competing phases.", "r²SCAN can give a metal moments that are too large, or that the real one lacks, and can choose the wrong order."], "caution": "The crystal's structure or ground state is in some doubt; see the notes after the results.", "values": {"mean_charges_e": {"Ti": 1.3, "Fe": -0.6, "Al": 0.92}, "mean_basin_volumes_Å3": {"Ti": 10.7, "Fe": 14.2, "Al": 11.1}}, "structure": {"cell": {"a": 4.813, "c": 7.82}, "sites": [["Ti", "1a", 0, 0, 0], ["Ti", "1a", 0, 0, 0.3832], ["Ti", "1b", "1/3", "2/3", 0.5105], ["Fe", "1c", "2/3", "1/3", 0.4421], ["Fe", "1c", "2/3", "1/3", 0.942], ["Fe", "3d", 0.4971, 0.5029, 0.1926], ["Fe", "3d", 0.835, 0.165, 0.6936], ["Al", "1b", "1/3", "2/3", 0.8811]], "relaxed_in": "r²SCAN", "starting_structure": "a calculated one, made by putting other elements into a structure from the Materials Project or the Crystallography Open Database and relaxing it with the learned potential PET-OMat"}, "ground_state": {"method": "r²SCAN", "program": "our DFT code", "energy_above_hull_meV_per_atom": 22, "magnetic_order": "ferrimagnetic"}, "notes_on_the_results": {"notes": ["The remaining notes are on the crystal's structure and ground state.", "Another structure of this formula, one built by analogy with a form of Zr₃Fe₈Al, in space group R3m, lies 14 meV per atom below the crystal."]}, "run_times": {"this_property": ["Our DFT code, r²SCAN single point with Bader charges (12 atoms, 800 k-points, spin-polarised): 93 s on 16 vCPUs (Intel Xeon)."]}}